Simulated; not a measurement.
{"formula": "LaCu2Zn9", "space_group": "I4_1/amd", "property": "orbital make-up of the electronic states", "method": {"name": "r²SCAN, with Löwdin's projections of the states", "program": "our DFT code", "known_error": "In our tests on 61 crystals, our DFT code and VASP agreed within 0.05 eV on a centre and 1 point on a share nine times in ten, but another choice of orbitals often changes a share by 10 to 60% of itself, and typically moves a centre by 0.1 eV, or by 0.3 for an early metal's d and 0.7 for a metal's p."}, "notes": ["Our DFT code projects the states on free atoms' orbitals, made orthogonal by Löwdin's method, and our own script averages over energy, so counts and shares are approximate.", "A shell's centre is the mean energy of the middle 80% of its filled states, over all its element's atoms, and its marks are the means around their 10% and 90% points. Its count includes its share of the bonds, so a formally empty shell has one too.", "In our tests against measurement (in arXiv:1505.05245 and arXiv:2007.11150), r²SCAN put the d states of Zn and Cd 1.6 to 3.2 eV too high.", "Energies are from the Fermi level, and states are counted down to −12 eV, or −17 for La 5d and Zn 3d. A shell may have gaps between its marks, so its centre is a mean and needn't be a level. Weight in a distant band can pull a mark far out, and the centre too.", "Densities of states are of both spins, and are converged to about 5%, except beside narrow peaks and in dips. Those at the Fermi level are averaged over about 0.1 eV, so beside a steep edge they take in its tail.", "The d shell of La is wide enough to take in part of the neighbours' states, so its weight in the filled states and at the Fermi level can be too high.", "The f shell of La is empty in the free atom, so its count is mixed in from other states, and its weight in the filled states and at the Fermi level depends much on the projection."], "caution": "Some of these results are doubtful; see the notes after them.", "structure": {"origin_choice": 2, "cell": {"a": 10.454, "c": 6.702}, "sites": [["La", "4a", 0, 0.75, 0.125], ["Cu", "8d", 0, 0, 0.5], ["Zn", "4b", 0, 0.25, 0.375], ["Zn", "32i", 0.1229, 0.045, 0.1872]], "relaxed_in": "r²SCAN", "starting_structure": "a calculated one from the Alexandria database"}, "values": {"filled_shells": {"La 5d": {"electrons_per_atom": 3.2, "centre_eV": -2.2, "lower_mark_eV": -6.6, "upper_mark_eV": -0.4}, "La 4f": {"electrons_per_atom": 0.2, "centre_eV": -1.55, "lower_mark_eV": -5.7, "upper_mark_eV": -0.2}, "Cu 3d": {"electrons_per_atom": 9.8, "centre_eV": -3.3, "lower_mark_eV": -4.2, "upper_mark_eV": -2.6}, "Zn 3d": {"electrons_per_atom": 10.0, "centre_eV": -7.52, "lower_mark_eV": -8.1, "upper_mark_eV": -7.0}}, "states_at_the_fermi_level_per_eV_per_atom": 0.23, "mean_states_per_eV_per_atom_in_ranges_from_the_fermi_level": {"−1.5 to 0 eV": 0.38, "−0.3 to 0 eV": 0.26, "0 to 0.3 eV": 0.21, "0 to 1.5 eV": 0.23}, "shares_at_the_fermi_level_percent": {"La 5d": 29, "Cu 3d": 5, "La 4f": 3, "Zn 3d": 2, "the rest": 62}, "states_at_the_fermi_level_per_eV_per_atom_of_its_element": {"La 5d": 0.81, "La 4f": 0.075, "Cu 3d": 0.066, "Zn 3d": 0.005}}, "ground_state": {"method": "r²SCAN", "program": "our DFT code", "energy_above_hull_meV_per_atom": 0, "magnetic_order": "none"}, "notes_on_the_results": {"notes": ["Within 1.5 eV of the Fermi level the density of states, per eV and atom and averaged over about 0.1 eV, is highest (0.54) at −0.70 eV. Within 1.5 eV of the Fermi level it is lowest (0.18) at +0.30 eV.", "The rest of the states lies in shells that aren't named, such as most elements' outer s, or in no orbital, as between the atoms. At the Fermi level it is so large that the named shells are a poor description. Most metals' empty p shells aren't projected on, so their neighbours' counts and shares take in part of that weight."]}, "run_times": {"this_property": ["Our DFT code, r²SCAN single point with density of states (24 atoms, 7×7×7 k-mesh, 12×12×12 k-mesh for the density of states): 66 s on 16 vCPUs (AMD EPYC)."]}}